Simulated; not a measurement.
{"formula": "Sr5As2P6", "space_group": "C2/m", "property": "Seebeck coefficient against doping and temperature", "of": {"carriers": "holes"}, "method": {"name": "Boltzmann equation at a constant relaxation time, on r²SCAN's bands with spin–orbit coupling and without rVV10", "program": "The DFT code and BoltzTraP2 26.3.1", "known_error": "In our only tests with gaps over 1 eV in r²SCAN, on three oxides and TiCoSb, whose gaps reach 2.2 eV, it fell short of all 14 measured coefficients, typically by a third."}, "notes": ["BoltzTraP2 interpolated the bands from 295 k-points that symmetry leaves distinct, and misses further points near the edges by about 5 meV.", "Each mass is that of one parabolic band with as many holes and the same conductivity or Seebeck coefficient.", "The values without an axis are for grains of all orientations side by side. In so low a symmetry the axes are the conductivity's principal ones, which are found anew at each doping and temperature.", "While one sign of carrier conducts, the coefficient depends on how the relaxation time changes with energy, and not on its length. The second set of values has scattering in proportion to the density of states, which in doped crystals missed measurements by more, nearly always falling short, and sometimes had the wrong sign.", "The highest power factor is sought among the dopings of 10¹⁷ to 10²¹ per cm³ that give the coefficient the carriers' own sign, and leave the Fermi level within 0.5 eV of the gap.", "Doping only moves the Fermi level in the static crystal's bands, which is crude at 10²¹ per cm³. Phonon drag and polarons are left out, and whether the crystal can be so doped or so heated isn't calculated.", "The remaining notes are on the crystal's structure and ground state.", "The gap in r²SCAN+rVV10 is typically 20 to 30% too narrow, by our tests."], "caution": "Some of these results are doubtful; see the notes after them.", "structure": {"cell": {"a": 7.299, "b": 12.474, "c": 7.862, "beta": 107.91}, "sites": [["Sr", "2a", 0, 0, 0], ["Sr", "4g", 0, 0.3209, 0], ["Sr", "4h", 0, 0.1686, 0.5], ["As", "4i", 0.2811, 0, 0.7417], ["P", "4i", 0.4426, 0, 0.3401], ["P", "8j", 0.225, 0.3533, 0.7351]], "relaxed_in": "r²SCAN+rVV10", "starting_structure": "a calculated one, made by putting other elements into a structure from the Materials Project or the Crystallography Open Database and relaxing it with the learned potential PET-OMat"}, "values": {"net_doping_per_cm3": [1e+18, 1e+19, 1e+20, 1e+21], "seebeck_coefficient_microvolt_per_K": {"300 K": [541, 344, 162, 56], "600 K": [649, 452, 260, 108], "900 K": [701, 519, 324, 148]}, "seebeck_coefficient_with_scattering_by_density_of_states_microvolt_per_K": {"300 K": [477, 281, 102, -21], "600 K": [570, 372, 179, 18], "900 K": [610, 435, 239, 61]}, "seebeck_coefficient_by_axis_microvolt_per_K": {"best conducting": {"300 K": [539, 342, 160, 57], "600 K": [646, 449, 257, 105], "900 K": [703, 513, 318, 140]}, "second": {"300 K": [542, 345, 164, 45], "600 K": [646, 448, 256, 99], "900 K": [693, 513, 318, 142]}, "third": {"300 K": [546, 350, 170, 74], "600 K": [672, 474, 284, 137], "900 K": [714, 553, 359, 186]}}, "conductivity_over_relaxation_time_1e18_per_ohm_m_s": {"300 K": [0.035, 0.35, 3.3, 18], "600 K": [0.024, 0.24, 2.3, 15], "900 K": [0.017, 0.17, 1.6, 12]}, "conductivity_over_relaxation_time_by_axis_1e18_per_ohm_m_s": {"best conducting": {"300 K": [0.06, 0.6, 5.5, 30], "600 K": [0.041, 0.41, 3.8, 25], "900 K": [0.027, 0.27, 2.6, 20]}, "second": {"300 K": [0.034, 0.33, 3.1, 17], "600 K": [0.023, 0.23, 2.2, 14], "900 K": [0.016, 0.15, 1.5, 11]}, "third": {"300 K": [0.012, 0.12, 1.1, 7.6], "600 K": [0.0091, 0.09, 0.87, 6.8], "900 K": [0.0072, 0.07, 0.69, 5.9]}}, "undoped_seebeck_coefficient_microvolt_per_K": {"900 K": -305}, "undoped_seebeck_coefficient_with_scattering_by_density_of_states_microvolt_per_K": {"900 K": -431}, "undoped_seebeck_coefficient_by_axis_microvolt_per_K": {"best conducting": {"900 K": -301}, "second": {"900 K": -378}, "third": {"900 K": -199}}, "undoped_conductivity_over_relaxation_time_1e18_per_ohm_m_s": {"900 K": 0.0032}, "undoped_conductivity_over_relaxation_time_by_axis_1e18_per_ohm_m_s": {"best conducting": {"900 K": 0.0042}, "second": {"900 K": 0.0033}, "third": {"900 K": 0.0021}}, "undoped_carriers_of_each_sign_per_cm3": {"900 K": 6.4e+16}, "fermi_level_below_the_valence_band_top_eV": {"300 K": [-0.1, -0.04, 0.04, 0.17], "600 K": [-0.27, -0.15, -0.02, 0.14], "900 K": [-0.47, -0.29, -0.11, 0.09]}, "conductivity_mass_in_electron_masses": {"300 K": [0.8, 0.81, 0.86, 1.5], "600 K": [1.2, 1.2, 1.2, 1.9], "900 K": [1.7, 1.7, 1.8, 2.3]}, "seebeck_mass_in_electron_masses": {"300 K": [1.4, 1.4, 1.5, 1.9], "600 K": [1.7, 1.7, 1.7, 2.0], "900 K": [1.9, 1.9, 1.9, 2.0]}, "highest_power_factor_over_relaxation_time_1e10_W_per_m_K2_s": {"300 K": 8.7, "600 K": 20, "900 K": 27}, "doping_at_that_power_factor_per_cm3": {"300 K": 1e+20, "600 K": 4e+20, "900 K": 7e+20}, "seebeck_coefficient_at_that_power_factor_microvolt_per_K": {"300 K": 147, "600 K": 158, "900 K": 174}, "gap_of_these_bands_eV": 1.31}, "ground_state": {"method": "r²SCAN+rVV10", "program": "dft", "energy_above_hull_meV_per_atom": 12, "magnetic_order": "none"}, "notes_on_the_results": {"notes": ["The undoped crystal's own electrons and holes change the coefficient by 10 μV/K or more up to 10¹⁸ per cm³ at 900 K, and the second set's often at heavier doping and lower temperature too. Those values hang on the gap, and on giving electrons and holes the same relaxation time. r²SCAN usually makes a gap too narrow. HSE06 gives these bands a gap of 1.70 eV.", "The bands have a gap of 1.31 eV, against a gap of 1.31 eV without spin–orbit coupling.", "Within 0.3 eV of their top, the valence bands have maxima at a point near k = (0.63, 0, −0.37) (2 valleys) and at the zone-boundary point k = (0.5, 0.5, −0.5) (2 valleys, 0.21 eV lower). Here k is in the reciprocal axes of the conventional cell. Valleys with a barrier of under 15 meV between them count as one.", "The undoped values hang on the gap, and the coefficient above all on the assumption that electrons and holes have the same relaxation time. At 900 K they hold only for a perfect crystal, since a real one's defects can outnumber so few carriers. At 300 and 600 K the gap is too wide for the sums to give them."]}, "run_times": {"this_property": ["r²SCAN single point, 2 runs (13 atoms): 9 s (30 k-points) and 21 s (5×5×5 k-mesh) on 4 vCPUs (AMD EPYC).", "r²SCAN single point with band energies (13 atoms, 30 k-points, bands at 70 k-points): 11 s on 16 vCPUs (AMD EPYC).", "r²SCAN single point with band energies, 2 runs (13 atoms, 30 k-points): 14 s (bands at 11 k-points) and 15 s (bands at 27 k-points) on 4 vCPUs (AMD EPYC).", "r²SCAN+SOC single point with band energies, 3 runs (13 atoms, 30 k-points): from 25 s (bands at 39 k-points) to 2.3 min (bands at 181 k-points) on 16 vCPUs, summing to 3.3 min.", "BoltzTraP2, band interpolation and Boltzmann transport (13 atoms, 13 bands, 295 irreducible k-points): 6 s on 4 vCPUs (AMD EPYC).", "BoltzTraP2, band interpolation and search for valleys (13 atoms, 13 bands, 295 irreducible k-points): 4 s on 4 vCPUs (Intel Xeon).", "Together these used 61 vCPU-minutes."]}}